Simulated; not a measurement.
{"formula": "Hf3Ni4As4", "space_group": "I-42m", "property": "elastic stiffness", "method": {"name": "r²SCAN, from the stresses under strains of about 1% with the atoms relaxed, at 0 K", "program": "dft", "known_error": "In our tests of r²SCAN on semiconductors and insulators without moments, the bulk modulus was typically 6% from the measured one (167 crystals), and the shear modulus 4%, mostly too high (57)."}, "notes": ["The constants are the independent ones, in Voigt's notation, with x along a and y in the plane of a and b.", "The first three moduli are a polycrystal's, as Hill's means of Reuss's and Voigt's bounds, and they give the sound speeds and the Debye temperature. The hydrostatic bulk modulus is a single crystal's, in the limit of zero pressure. The minimum conductivity is Cahill's estimate of what vibrations alone would carry in the same solid fully disordered, at high temperature, and isn't the crystal's.", "An elastically stable crystal can still have unstable vibrations.", "The values leave out spin–orbit coupling."], "caution": "The crystal's structure or ground state is in some doubt; see the notes after the results.", "values": {"bulk_modulus_GPa": 135, "shear_modulus_GPa": 71.4, "young_modulus_GPa": 182, "poisson_ratio": 0.27, "elastically_stable": true, "elastic_constants_GPa": {"C11": 224, "C12": 90.2, "C13": 89.9, "C33": 224, "C44": 72.6, "C66": 78.7}, "density_g_per_cm3": 9.43, "hydrostatic_bulk_modulus_GPa": 135, "bulk_modulus_bounds_GPa": [135, 135], "shear_modulus_bounds_GPa": [71.3, 71.6], "universal_anisotropy_index": 0.02, "bulk_over_shear_modulus": 1.88, "young_moduli_along_x_y_z_GPa": [172, 172, 173], "linear_compressibilities_along_x_y_z_per_TPa": [2.48, 2.48, 2.47], "longitudinal_sound_speed_km_per_s": 4.94, "transverse_sound_speed_km_per_s": 2.75, "mean_sound_speed_km_per_s": 3.07, "debye_temperature_K": 354, "minimum_lattice_thermal_conductivity_W_per_m_K": 0.87}, "structure": {"cell": {"a": 5.755, "c": 11.381}, "sites": [["Hf", "2a", 0, 0, 0], ["Hf", "4d", 0, 0.5, 0.25], ["Ni", "8i", 0.2494, 0.2494, 0.375], ["As", "4c", 0, 0.5, 0], ["As", "4e", 0, 0, 0.2559]], "relaxed_in": "r²SCAN", "starting_structure": "a calculated one from the Open Quantum Materials Database"}, "ground_state": {"method": "r²SCAN", "program": "dft", "energy_above_hull_meV_per_atom": 31, "magnetic_order": "none"}, "notes_on_the_results": {"notes": ["The remaining notes are on the crystal's structure and ground state.", "Another structure of this formula, one from OQMD in space group Pm, lies 25 meV per atom below the crystal.", "At its size, the gap in r²SCAN is typically 20 to 40% too narrow, by our tests, and can be under half the real one."]}, "run_times": {"this_property": ["r²SCAN relaxation in a fixed cell for the elastic constants, 5 runs (11 atoms, 245 k-points): from 10 s (1 step) to 56 s (4 steps) on 16 vCPUs, summing to 2.4 min."]}}